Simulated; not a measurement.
{"subject": "A step of wet etching: the Ge–O bond of Ge(OH)₃–OSiH₃, attacked in water by OH⁻, with 2 further water molecules", "context": "The cluster is a free molecule that stands for one site of SiGe's oxide, with no lattice to hold it. The etchant is met in TMAH, KOH and ammonia baths. Clusters and etchants are crossed systematically, so this needn't be a workable etch, and one step's rate isn't a film's etch rate.", "cluster_smiles": "[OH][Ge:1]([OH])([OH])[O:2][SiH3]", "etchant_smiles": "[OH-:3]", "numbered_atoms": "1 is the centre, 2 leaves it, and 3 or an atom like it attacks. Protons on N, O, S and halogens are free to move, so the names are of the starting forms.", "total_charge": -1, "method": {"search": "A learned potential (OrbMol-v2), with a correction for the solvent that we fitted to DFT, searched at random for the complexes, intermediates and saddles, with protons passing directly or by way of the other molecules. It kept only paths on which the named etchant breaks the named bond, though a water may bind the centre too, and which leave the cluster's other bonds whole. So an attack by another of the molecules, on another bond or on a capping group may be faster. Most of that search ran on a quicker network that we taught to copy the potential, which then refined the lowest. All structures are closed shells, so no path by way of radicals, or of the solid's own electrons and holes, was searched.", "structures_and_vibrations": "B3LYP-D4 in PySCF, in a C-PCM continuum of water with SMD's radii (but at least 2 Å for metals), then converged the lowest candidates, followed each saddle downhill to both its ends by relaxations in short steps, and gave the vibrations, by differences of its forces. Its basis is def2-SVP on H to F, and def2-TZVP on heavier atoms without the main groups' f functions, with diffuse functions on N, chalcogens and halogens. Every structure, vibration and energy here is from DFT or beyond. ", "energies": "Final energies are single points by PySCF, in the def2-TZVPD basis with density fitting, in SMD's continuum of water at 25 °C, with SMD18's radii for Br and I and at least 2 Å for each metal. Elements past Kr have def2's scalar-relativistic core potentials, and there is no other relativity, no spin–orbit coupling and no counterpoise correction. The second continuum is C-PCM, with 1.2 times the van der Waals radii (1.32 Å for H, and at least 2.4 Å for metals) and no surface tensions. The values in a vacuum are on the same structures. There most ions with two or more negative charges don't bind their last electrons, which only the basis holds in. CCSD(T) is a composite estimate of its basis limit in a vacuum, with ωB97M-V's solvation energy added: Hartree–Fock in quadruple zeta, MP2's correlation extrapolated from triple and quadruple zeta (both by PySCF), and Psi4's DLPNO-CCSD(T) less its local MP2 in triple zeta, with its normal cut-offs, but for a tight one on pairs and looser ones on triples. The bases are jun-cc-pV(n+d)Z for H, B to F and Al to Cl, cc-pwCVnZ for the d block, and aug-cc-pwCVnZ less its highest diffuse shell for the heavier p block, with core potentials from Cu on. The d block's outer cores and the heavier p block's d shells are correlated, and other cores are frozen. On 14 small reactions of ours, the local approximation was 0.014 eV (0.6% of their mean size) from canonical CCSD(T) on average, and at most 0.04 eV (3%), and bound every complex a little too weakly.", "charges_and_bond_orders": "Charges, Wiberg's bond orders (both in intrinsic atomic orbitals) and frontier levels are ωB97M-V's in SMD. Atoms are numbered by their lines in that point's own structure, and angles are in degrees.", "free_energies": "A free energy adds to each method's energy the zero-point and thermal terms of a rigid rotor and harmonic oscillator, with Grimme's free-rotor entropy for soft modes, at 1 mol/L. Each state is the lowest arrangement that was found for it, with no symmetry number or entropy of conformers, so values are for one bond. Changes of conformer and of hydrogen bonds, the moves of protons away from an intermediate's centre or within the reactants' and products' complexes, and a metal's uptake of water are all taken to be fast.", "barriers_and_rates": "The barrier is the largest rise in free energy along the path, from the separate reactants, their complex, or any intermediate that is reached before that rise's top. B3LYP-D4, with estimated thermal terms, judges which minima off the path are so reached. But where such a minimum seemed deep enough to raise the barrier, and its way in lay within about 30 kJ/mol of that top, ωB97M-V at 25 °C settles it for all methods. Every method's barrier is along the path that is lowest by ωB97M-V, which needn't be its own lowest. Rates are Eyring's, with no tunnelling or recrossing. The continuum is that of pure water at 25 °C at every temperature, which is a rough stand-in for a hot or concentrated bath, and its own entropy is counted in the energy. Bringing molecules together costs a gas's entropy here, so a barrier from the separate reactants probably grows too fast with temperature, by roughly 15 kJ/mol in 100 K, and these rates give no reliable activation energy."}, "known_errors": "These calculations missed their check against measurements, in every method. On 31 measured rates of molecules in water, ωB97M-V's barriers are 13 kJ/mol (17%) off on average, which is over a hundredfold in rate. It orders 49 of 53 clearly different pairs of molecules' rates rightly, but its differences are about as far off as the measured ones are large. Against 19 etch rates of Si, Ge and their compounds, each taken as one site's barrier, it's 27 kJ/mol (30%) off, and orders only 16 of 21 clear pairs rightly, so it doesn't predict selectivities. Its 22 activation energies are 30 kJ/mol (51%) too low on average. No molecule tested an oxidation, fluoride's attack on Si, or any bond of Si or Ge but Si–O, and nothing tested HfO₂, ZrO₂, a low-k film or any III–V compound but AlN. Water's own path also runs in such a bath, so a barrier above water's doesn't mean that this etchant slows the step. In our own tests, three new searches in place of the one, with an earlier and less thorough way of following them up, moved 102 barriers by 4 kJ/mol (6%) on average, 13 of them by over 10, and by at most 26. Converging and vibrating the structures again in a triple-zeta basis on every atom moved 21 smaller cases' barriers by 1.2 kJ/mol (1.4%) on average, and by at most 4. The forces leave out the grid's response. Adding it, on a finer grid, moved 34 structures' free energies by 0.3 kJ/mol on average (0.4% of a typical barrier), and by at most 3.", "separate_reactants": {"about": "The zero of every level is the cluster alone at 1 mol/L, and the etchant together with its waters at 1 mol/L, each in the continuum.", "cluster": {"centre": "Ge2", "centre's_charge": 1.8, "centre's_neighbours": [{"atoms": "Ge2–O5", "group": "O(Si), which leaves", "length_ang": 1.762, "bond_order": 0.74, "charge": -0.98, "hydrogen_bonds_accepted": 0}, {"atoms": "Ge2–O1", "group": "OH", "length_ang": 1.772, "bond_order": 0.78, "charge": -0.86, "hydrogen_bonds_accepted": 0, "angle_from_the_leaving_atom": 102}, {"atoms": "Ge2–O3", "group": "OH", "length_ang": 1.771, "bond_order": 0.78, "charge": -0.87, "hydrogen_bonds_accepted": 0, "angle_from_the_leaving_atom": 113}, {"atoms": "Ge2–O4", "group": "OH", "length_ang": 1.771, "bond_order": 0.78, "charge": -0.87, "hydrogen_bonds_accepted": 0, "angle_from_the_leaving_atom": 112}], "highest_filled_eV": -11.138, "lowest_empty_eV": 0.47, "imaginary_modes_counted_as_real_per_cm": ["2i"]}, "etchant_with_its_waters": {"molecules": "OH⁻ + 2 H₂O", "highest_filled_eV": -9.597}}, "mechanism": "associative: the centre takes a new group, and the bond breaks afterwards", "lowest_path_found": [{"point": "the reactants' complex", "molecules": "GeSiH₅O₄⁻ + 3 H₂O", "free_energy_at_25_C_kJ_per_mol": {"ωB97M-V": -20.8, "PBE0-D3(BJ)": -23.2, "r²SCAN-D4": -26.3, "LC-ωPBE-D3(BJ)": -17.3, "ωB97M-V in C-PCM": -27.4}, "energy_without_thermal_terms_by_ωB97M-V_kJ_per_mol": -89.0, "centre": "Ge2", "centre's_charge": 1.71, "centre's_neighbours": [{"atoms": "Ge2–O5", "group": "O(Si), which leaves", "length_ang": 1.806, "bond_order": 0.65, "charge": -1.0, "hydrogen_bonds_accepted": 0}, {"atoms": "Ge2–O1", "group": "OH", "length_ang": 1.793, "bond_order": 0.74, "charge": -0.89, "hydrogen_bonds_accepted": 0, "angle_from_the_leaving_atom": 105}, {"atoms": "Ge2–O3", "group": "O", "length_ang": 1.719, "bond_order": 1.0, "charge": -1.03, "hydrogen_bonds_accepted": 2, "angle_from_the_leaving_atom": 111}, {"atoms": "Ge2–O4", "group": "OH", "length_ang": 1.786, "bond_order": 0.75, "charge": -0.91, "hydrogen_bonds_accepted": 0, "angle_from_the_leaving_atom": 106}]}, {"point": "saddle 1", "what": "Between the two ends of its descents, Ge2–O7 forms and H16 moves from O7 to O9.", "unstable_mode_per_cm": "105i", "that_mode_mostly_changes": ["Ge2–O7", "O9–H16"], "free_energy_at_25_C_kJ_per_mol": {"ωB97M-V": 12.5, "PBE0-D3(BJ)": 15.0, "r²SCAN-D4": 2.2, "LC-ωPBE-D3(BJ)": 21.0, "ωB97M-V in C-PCM": -4.3}, "energy_without_thermal_terms_by_ωB97M-V_kJ_per_mol": -62.5, "centre": "Ge2", "centre's_charge": 1.72, "centre's_neighbours": [{"atoms": "Ge2–O5", "group": "O(Si), which leaves", "length_ang": 1.826, "bond_order": 0.63, "charge": -1.01, "hydrogen_bonds_accepted": 0}, {"atoms": "Ge2–O1", "group": "OH", "length_ang": 1.794, "bond_order": 0.74, "charge": -0.88, "hydrogen_bonds_accepted": 0, "angle_from_the_leaving_atom": 92}, {"atoms": "Ge2–O3", "group": "OH", "length_ang": 1.784, "bond_order": 0.77, "charge": -0.91, "hydrogen_bonds_accepted": 0, "angle_from_the_leaving_atom": 97}, {"atoms": "Ge2–O4", "group": "OH", "length_ang": 1.786, "bond_order": 0.75, "charge": -0.91, "hydrogen_bonds_accepted": 0, "angle_from_the_leaving_atom": 98}, {"atoms": "Ge2–O7", "group": "OH₂", "length_ang": 2.281, "bond_order": 0.26, "charge": -0.77, "hydrogen_bonds_accepted": 0, "angle_from_the_leaving_atom": 173}], "other_changing_bonds": [{"atoms": "O7–H16", "length_ang": 1.062, "bond_order": 0.6}, {"atoms": "O9–H16", "length_ang": 1.436, "bond_order": 0.26}]}, {"point": "intermediate 1", "what": "an adduct", "molecules": "GeSiH₇O₅⁻ + 2 H₂O", "free_energy_at_25_C_kJ_per_mol": {"ωB97M-V": -39.0, "PBE0-D3(BJ)": -30.6, "r²SCAN-D4": -41.0, "LC-ωPBE-D3(BJ)": -29.3, "ωB97M-V in C-PCM": -52.9}, "energy_without_thermal_terms_by_ωB97M-V_kJ_per_mol": -113.3, "centre": "Ge2", "centre's_charge": 1.71, "centre's_neighbours": [{"atoms": "Ge2–O5", "group": "O(Si), which leaves", "length_ang": 1.897, "bond_order": 0.55, "charge": -1.02, "hydrogen_bonds_accepted": 0}, {"atoms": "Ge2–O1", "group": "OH", "length_ang": 1.818, "bond_order": 0.7, "charge": -0.9, "hydrogen_bonds_accepted": 0, "angle_from_the_leaving_atom": 91}, {"atoms": "Ge2–O3", "group": "OH", "length_ang": 1.817, "bond_order": 0.69, "charge": -0.89, "hydrogen_bonds_accepted": 0, "angle_from_the_leaving_atom": 90}, {"atoms": "Ge2–O4", "group": "OH", "length_ang": 1.829, "bond_order": 0.66, "charge": -0.87, "hydrogen_bonds_accepted": 1, "angle_from_the_leaving_atom": 90}, {"atoms": "Ge2–O7", "group": "OH", "length_ang": 1.892, "bond_order": 0.57, "charge": -0.88, "hydrogen_bonds_accepted": 1, "angle_from_the_leaving_atom": 179}]}, {"point": "saddle 2", "what": "Between the two ends of its descents, Ge2–O5 breaks.", "unstable_mode_per_cm": "70i", "that_mode_mostly_changes": ["Ge2–O5"], "free_energy_at_25_C_kJ_per_mol": {"ωB97M-V": -12.3, "PBE0-D3(BJ)": -8.2, "r²SCAN-D4": -18.2, "LC-ωPBE-D3(BJ)": -4.9, "ωB97M-V in C-PCM": -23.8}, "energy_without_thermal_terms_by_ωB97M-V_kJ_per_mol": -82.7, "centre": "Ge2", "centre's_charge": 1.74, "centre's_neighbours": [{"atoms": "Ge2–O5", "group": "O(Si), which leaves", "length_ang": 2.599, "bond_order": 0.14, "charge": -1.05, "hydrogen_bonds_accepted": 2}, {"atoms": "Ge2–O1", "group": "OH", "length_ang": 1.797, "bond_order": 0.73, "charge": -0.9, "hydrogen_bonds_accepted": 0, "angle_from_the_leaving_atom": 171}, {"atoms": "Ge2–O3", "group": "OH", "length_ang": 1.788, "bond_order": 0.74, "charge": -0.87, "hydrogen_bonds_accepted": 0, "angle_from_the_leaving_atom": 78}, {"atoms": "Ge2–O4", "group": "OH", "length_ang": 1.782, "bond_order": 0.76, "charge": -0.87, "hydrogen_bonds_accepted": 0, "angle_from_the_leaving_atom": 76}, {"atoms": "Ge2–O7", "group": "OH", "length_ang": 1.777, "bond_order": 0.77, "charge": -0.89, "hydrogen_bonds_accepted": 0, "angle_from_the_leaving_atom": 84}]}, {"point": "the products' complex", "molecules": "GeH₄O₄ + SiH₃O⁻ + 2 H₂O", "free_energy_at_25_C_kJ_per_mol": {"ωB97M-V": -28.0, "PBE0-D3(BJ)": -34.4, "r²SCAN-D4": -39.7, "LC-ωPBE-D3(BJ)": -23.9, "ωB97M-V in C-PCM": -42.7}, "energy_without_thermal_terms_by_ωB97M-V_kJ_per_mol": -99.1, "centre": "Ge2", "centre's_charge": 1.76, "centre's_neighbours": [{"atoms": "Ge2–O5", "group": "O(Si), which leaves", "length_ang": 3.54, "bond_order": 0, "charge": -1.03, "hydrogen_bonds_accepted": 3}, {"atoms": "Ge2–O1", "group": "OH", "length_ang": 1.778, "bond_order": 0.77, "charge": -0.91, "hydrogen_bonds_accepted": 0}, {"atoms": "Ge2–O3", "group": "OH", "length_ang": 1.778, "bond_order": 0.78, "charge": -0.88, "hydrogen_bonds_accepted": 0}, {"atoms": "Ge2–O4", "group": "OH", "length_ang": 1.77, "bond_order": 0.79, "charge": -0.92, "hydrogen_bonds_accepted": 0}, {"atoms": "Ge2–O7", "group": "OH", "length_ang": 1.775, "bond_order": 0.77, "charge": -0.91, "hydrogen_bonds_accepted": 0}]}], "barrier": {"at_25_C_kJ_per_mol": {"ωB97M-V": 33.2, "PBE0-D3(BJ)": 38.2, "r²SCAN-D4": 28.5, "LC-ωPBE-D3(BJ)": 38.3, "ωB97M-V in C-PCM": 29.2}, "range_over_the_methods_kJ_per_mol": 9.8, "that_range_as_percent_of_ωB97M-V's_barrier": 29, "by_ωB97M-V_it_runs": "from the reactants' complex to saddle 1", "its_parts_by_ωB97M-V_kJ_per_mol": {"energy_in_a_vacuum": 2.2, "the_continuum": 24.3, "zero_point_energy": -1.8, "thermal_enthalpy": -5.8, "minus_T_times_entropy": 14.3}, "the_same_rise_by_the_structures'_B3LYP-D4_kJ_per_mol": 42.4}, "rates": [{"celsius": 25, "barrier_by_ωB97M-V_kJ_per_mol": 33.2, "log10_of_the_rate_per_second_with_1_mol_per_L_of_etchant": {"ωB97M-V": 7.0, "PBE0-D3(BJ)": 6.1, "r²SCAN-D4": 7.8, "LC-ωPBE-D3(BJ)": 6.1, "ωB97M-V in C-PCM": 7.7}, "log10_of_the_dilute_rate_constant_from_the_separate_reactants_by_ωB97M-V_L_per_mol_s": "so high that the reactants' meeting would limit it"}, {"celsius": 80, "barrier_by_ωB97M-V_kJ_per_mol": 35.4, "log10_of_the_rate_per_second_with_1_mol_per_L_of_etchant": {"ωB97M-V": 7.6, "PBE0-D3(BJ)": 6.9, "r²SCAN-D4": 8.3, "LC-ωPBE-D3(BJ)": 6.9, "ωB97M-V in C-PCM": 8.5}}], "net_reaction": {"about": "That bond's reaction with the neutral reagent, between separate molecules in the continuum with no explicit water, each at 1 mol/L but for water, which is pure. Against eight measured equilibria, ωB97M-V's net reactions are 28 kJ/mol (109%) too favourable for the four in which HF replaces a borate's OH, and 6 (47%) off on average for the rest.", "smiles": "O + [OH][Ge]([OH])([OH])[O][SiH3] >> O[SiH3] + [OH][Ge]([OH])([OH])[OH]", "free_energy_at_25_C_kJ_per_mol": {"ωB97M-V": 0.3, "PBE0-D3(BJ)": 0.3, "r²SCAN-D4": -0.8, "LC-ωPBE-D3(BJ)": 1.9, "CCSD(T)": 1.5, "ωB97M-V in C-PCM": 1.9}, "energy_without_thermal_terms_by_ωB97M-V_kJ_per_mol": 11.6}, "starts_in_the_search": 9660, "series": ["Ge–OSiH₃, with OH or F on the centre, in which what changes is the number of F groups on the centre", "Ge(OH)₃–OSiH₃ with each etchant"], "structures_ang": {"the separate cluster": ["O 1.865 -1.162 -1.121", "Ge 0.266 -0.451 -0.840", "O -0.191 0.815 -1.991", "O -1.086 -1.580 -1.021", "O 0.420 0.152 0.808", "Si -0.483 0.978 1.921", "H 1.944 -1.561 -2.004", "H 0.478 1.516 -2.065", "H -0.996 -2.368 -0.460", "H -0.630 2.396 1.510", "H 0.240 0.899 3.210", "H -1.827 0.366 2.054"], "the reactants' complex": ["O 2.940 -0.350 1.553", "Ge 1.527 0.069 0.532", "O 1.191 -0.986 -0.782", "O 1.920 1.761 0.119", "O 0.138 0.139 1.685", "Si -1.499 0.154 1.553", "O -0.670 0.061 -2.316", "O -0.058 -3.250 -0.179", "O -0.216 2.599 -1.416", "H 2.988 -1.304 1.725", "H -0.948 -2.979 0.089", "H 1.191 2.146 -0.430", "H -1.977 1.430 0.960", "H -1.988 -0.965 0.706", "H -2.065 0.013 2.917", "H 0.029 -0.383 -1.736", "H 0.412 -2.387 -0.385", "H -0.933 2.842 -0.812", "H -0.466 1.701 -1.759", "H -1.515 -0.310 -2.023"], "saddle 1": ["O -1.744 -1.864 1.126", "Ge -0.893 -0.472 0.380", "O 0.304 0.489 1.288", "O -0.828 -0.392 -1.404", "O -2.326 0.631 0.634", "Si -2.430 2.258 0.754", "O 0.787 -2.009 0.247", "O 1.785 -0.142 -2.271", "O 2.590 -0.310 0.209", "H -1.143 -2.626 1.147", "H 1.242 0.272 1.007", "H 0.759 -2.483 -0.598", "H -1.552 2.946 -0.230", "H -2.060 2.736 2.113", "H -3.838 2.655 0.490", "H 1.660 -1.404 0.223", "H 0.105 -0.356 -1.740", "H 1.908 0.760 -2.599", "H 2.221 -0.157 -1.360", "H 3.454 -0.531 0.581"], "intermediate 1": ["O 1.337 -2.259 0.706", "Ge 0.452 -0.722 0.306", "O 1.019 0.389 -1.015", "O -1.039 -0.325 1.288", "O 1.519 0.236 1.548", "Si 2.496 1.529 1.401", "O -0.606 -1.647 -0.960", "O -2.884 1.164 -0.194", "O -2.129 -0.144 -2.580", "H 1.999 -2.062 1.387", "H 0.604 0.151 -1.859", "H -0.762 0.185 2.066", "H 1.781 2.748 0.933", "H 3.638 1.292 0.474", "H 3.068 1.836 2.741", "H -1.121 -2.352 -0.541", "H -2.257 0.663 0.376", "H -2.725 0.783 -1.084", "H -1.583 -0.756 -2.012", "H -2.806 -0.708 -2.983"], "saddle 2": ["O -0.659 1.550 3.179", "Ge -0.321 0.871 1.551", "O -0.336 2.330 0.518", "O -1.725 -0.225 1.498", "O -0.223 -0.171 -0.829", "Si -1.107 -0.013 -2.173", "O 1.278 0.120 1.747", "O 2.387 -0.032 -0.785", "O 0.240 -2.713 -0.018", "H 0.037 2.157 3.474", "H -0.160 2.059 -0.398", "H -1.688 -0.684 0.641", "H -2.507 -0.510 -1.998", "H -1.221 1.414 -2.611", "H -0.529 -0.766 -3.328", "H 1.768 0.022 0.894", "H 2.744 -0.908 -0.991", "H 1.398 -0.104 -0.953", "H 0.550 -2.619 0.895", "H 0.073 -1.778 -0.315"], "the products' complex": ["O 2.584 -0.308 0.543", "Ge 1.883 1.209 -0.065", "O 3.221 2.249 -0.599", "O 0.764 0.918 -1.405", "O -1.179 -0.525 -0.457", "Si -2.451 -1.027 -1.314", "O 1.141 2.174 1.227", "O -1.306 1.072 1.625", "O 0.595 -2.141 0.601", "H 1.887 -1.020 0.600", "H 3.812 1.803 -1.227", "H -0.020 0.351 -1.090", "H -2.446 -0.492 -2.711", "H -2.506 -2.517 -1.433", "H -3.752 -0.606 -0.706", "H 0.238 1.813 1.445", "H -1.326 0.507 2.411", "H -1.310 0.436 0.843", "H 0.305 -2.334 1.504", "H -0.133 -1.563 0.207"]}, "run_times": ["search by a learned potential (OrbMol-v2) plus a model of solvation, 3 runs (8 to 20 atoms): 72 to 1,048 s each on 16 vCPUs (AMD EPYC, Intel Xeon).", "convergence of saddles, with the descents to their ends, by B3LYP-D4 in C-PCM water, in PySCF, 4 runs (20 atoms): 351 to 1,237 s each on 8 vCPUs (AMD EPYC).", "relaxation of the lowest candidates by B3LYP-D4 in C-PCM water, in PySCF, 3 runs (20 atoms): 281 to 314 s each on 8 vCPUs (AMD EPYC, Intel Xeon).", "vibrations by B3LYP-D4 in C-PCM water, in PySCF, 5 runs (20 atoms): 329 to 397 s each on 16 vCPUs (AMD EPYC, Intel Xeon).", "def2-TZVPD single points in PySCF, in four functionals in SMD water, and in ωB97M-V also in C-PCM and a vacuum, 12 runs (3 to 20 atoms): 18 to 489 s each on 4 vCPUs (AMD EPYC, Intel Xeon).", "relaxation of the lowest candidates by B3LYP-D4 in C-PCM water, in PySCF, 5 runs (3 to 12 atoms): 17 to 307 s each on 4 vCPUs (AMD EPYC, Intel Xeon).", "vibrations by B3LYP-D4 in C-PCM water, in PySCF, 5 runs (3 to 12 atoms): 7 to 275 s each on 4 vCPUs (AMD EPYC).", "search by a learned potential (OrbMol-v2) plus a model of solvation, 3 runs (3 to 9 atoms): 10 to 198 s each on 4 vCPUs (AMD EPYC, Intel Xeon)."]}